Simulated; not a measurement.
{"formula": "BaLa2GeN4", "space_group": "Cmcm", "property": "infrared spectrum", "method": {"name": "r²SCAN, from the harmonic vibrations at Γ and the Born charges", "program": "dft", "known_error": "In our tests of r²SCAN on 200 measured infrared and Raman lines of 41 crystals, half of the frequencies were within 1.6% and nine in ten within 7%, soft ones worst, but no intensity was compared with a measurement."}, "notes": ["By symmetry, the optical modes are 7Ag + 5B1g + 2B2g + 7B3g, seen in Raman spectra alone; 8B1u + 8B2u + 5B3u, seen in infrared spectra alone; and 3Au, seen in neither.", "Only a few kinds of bond are examined in naming a mode's motion, so it may also stretch others.", "The lines are at their harmonic, transverse frequencies, and a negative one is imaginary. Stability away from Γ wasn't calculated. Intensities are areas, averaged over directions and for a mole of the formula as it's written. A relative one has the largest as 100, and is null where symmetry forbids the line. Brackets give the direction of the field that is absorbed. Only the main shares of the kinetic energy are given."], "caution": "Some of these results are doubtful; see the notes after them.", "values": {"infrared_active_lines": 21, "strongest_line_cm-1": null, "as_calculated_for_the_unstable_structure": {"strongest_line_cm-1": 142, "its_intensity_km_per_mol": 2318, "total_intensity_km_per_mol": 12094, "highest_polar_longitudinal_frequency_cm-1": 759, "lines": [{"frequency_cm-1": -51, "symmetry": "B1u (∥ c)", "relative_intensity": 9, "raman_active": false, "kinetic_energy": "N 43%, Ba 42%"}, {"frequency_cm-1": 41, "symmetry": "B3u (∥ a)", "relative_intensity": 52, "raman_active": false, "kinetic_energy": "Ge 63%, N 31%", "motion": "stretches Ge–N"}, {"frequency_cm-1": 44, "symmetry": "B1g", "relative_intensity": null, "raman_active": true, "kinetic_energy": "Ge 79%", "motion": "stretches Ge–N"}, {"frequency_cm-1": 62, "symmetry": "B1g", "relative_intensity": null, "raman_active": true, "kinetic_energy": "Ba 94%"}, {"frequency_cm-1": 68, "symmetry": "B1u (∥ c)", "relative_intensity": 1, "raman_active": false, "kinetic_energy": "La 88%"}, {"frequency_cm-1": 70, "symmetry": "Au", "relative_intensity": null, "raman_active": false, "kinetic_energy": "La 98%"}, {"frequency_cm-1": 71, "symmetry": "Ag", "relative_intensity": null, "raman_active": true, "kinetic_energy": "Ba 80%, Ge 16%"}, {"frequency_cm-1": 72, "symmetry": "B3u (∥ a)", "relative_intensity": 3, "raman_active": false, "kinetic_energy": "Ba 68%, La 28%"}, {"frequency_cm-1": 75, "symmetry": "B2u (∥ b)", "relative_intensity": 0, "raman_active": false, "kinetic_energy": "Ba 44%, La 38%, N 17%"}, {"frequency_cm-1": 84, "symmetry": "B3g", "relative_intensity": null, "raman_active": true, "kinetic_energy": "Ba 87%"}, {"frequency_cm-1": 90, "symmetry": "B1g", "relative_intensity": null, "raman_active": true, "kinetic_energy": "La 86%"}, {"frequency_cm-1": 98, "symmetry": "B2g", "relative_intensity": null, "raman_active": true, "kinetic_energy": "La 100%"}, {"frequency_cm-1": 112, "symmetry": "B2u (∥ b)", "relative_intensity": 6, "raman_active": false, "kinetic_energy": "La 57%, N 26%"}, {"frequency_cm-1": 120, "symmetry": "Ag", "relative_intensity": null, "raman_active": true, "kinetic_energy": "La 70%, Ge 17%"}, {"frequency_cm-1": 123, "symmetry": "B3g", "relative_intensity": null, "raman_active": true, "kinetic_energy": "La 81%"}, {"frequency_cm-1": 141, "symmetry": "B2u (∥ b)", "relative_intensity": 42, "raman_active": false, "kinetic_energy": "Ge 36%, N 30%, Ba 20%"}, {"frequency_cm-1": 142, "symmetry": "B3u (∥ a)", "relative_intensity": 100, "raman_active": false, "kinetic_energy": "N 63%, La 20%"}, {"frequency_cm-1": 160, "symmetry": "B1g", "relative_intensity": null, "raman_active": true, "kinetic_energy": "N 78%"}, {"frequency_cm-1": 160, "symmetry": "Ag", "relative_intensity": null, "raman_active": true, "kinetic_energy": "Ge 33%, La 31%, N 25%"}, {"frequency_cm-1": 165, "symmetry": "B1u (∥ c)", "relative_intensity": 0, "raman_active": false, "kinetic_energy": "N 71%, Ba 18%"}, {"frequency_cm-1": 180, "symmetry": "B3g", "relative_intensity": null, "raman_active": true, "kinetic_energy": "La 77%, Ge 19%"}, {"frequency_cm-1": 193, "symmetry": "Ag", "relative_intensity": null, "raman_active": true, "kinetic_energy": "La 95%"}, {"frequency_cm-1": 214, "symmetry": "B1u (∥ c)", "relative_intensity": 15, "raman_active": false, "kinetic_energy": "N 78%"}, {"frequency_cm-1": 217, "symmetry": "B2u (∥ b)", "relative_intensity": 4, "raman_active": false, "kinetic_energy": "N 63%, La 33%"}, {"frequency_cm-1": 225, "symmetry": "B1u (∥ c)", "relative_intensity": 41, "raman_active": false, "kinetic_energy": "La 38%, Ge 35%, N 26%"}, {"frequency_cm-1": 226, "symmetry": "Au", "relative_intensity": null, "raman_active": false, "kinetic_energy": "N 98%"}, {"frequency_cm-1": 245, "symmetry": "B3g", "relative_intensity": null, "raman_active": true, "kinetic_energy": "Ge 60%, La 27%"}, {"frequency_cm-1": 256, "symmetry": "B3u (∥ a)", "relative_intensity": 42, "raman_active": false, "kinetic_energy": "N 97%"}, {"frequency_cm-1": 264, "symmetry": "B3g", "relative_intensity": null, "raman_active": true, "kinetic_energy": "N 99%"}, {"frequency_cm-1": 272, "symmetry": "B2g", "relative_intensity": null, "raman_active": true, "kinetic_energy": "N 100%"}, {"frequency_cm-1": 295, "symmetry": "Au", "relative_intensity": null, "raman_active": false, "kinetic_energy": "N 100%"}, {"frequency_cm-1": 326, "symmetry": "B1g", "relative_intensity": null, "raman_active": true, "kinetic_energy": "N 93%"}, {"frequency_cm-1": 330, "symmetry": "B3u (∥ a)", "relative_intensity": 0, "raman_active": false, "kinetic_energy": "N 94%"}, {"frequency_cm-1": 350, "symmetry": "B2u (∥ b)", "relative_intensity": 92, "raman_active": false, "kinetic_energy": "N 72%, Ge 22%"}, {"frequency_cm-1": 372, "symmetry": "B1u (∥ c)", "relative_intensity": 19, "raman_active": false, "kinetic_energy": "N 94%"}, {"frequency_cm-1": 382, "symmetry": "Ag", "relative_intensity": null, "raman_active": true, "kinetic_energy": "N 93%"}, {"frequency_cm-1": 387, "symmetry": "B2u (∥ b)", "relative_intensity": 4, "raman_active": false, "kinetic_energy": "N 87%"}, {"frequency_cm-1": 395, "symmetry": "Ag", "relative_intensity": null, "raman_active": true, "kinetic_energy": "N 73%, Ge 24%"}, {"frequency_cm-1": 457, "symmetry": "B3g", "relative_intensity": null, "raman_active": true, "kinetic_energy": "N 98%"}, {"frequency_cm-1": 473, "symmetry": "B2u (∥ b)", "relative_intensity": 4, "raman_active": false, "kinetic_energy": "N 99%"}, {"frequency_cm-1": 480, "symmetry": "B1u (∥ c)", "relative_intensity": 18, "raman_active": false, "kinetic_energy": "N 87%"}, {"frequency_cm-1": 674, "symmetry": "B1u (∥ c)", "relative_intensity": 56, "raman_active": false, "kinetic_energy": "N 87%", "motion": "stretches Ge–N"}, {"frequency_cm-1": 724, "symmetry": "Ag", "relative_intensity": null, "raman_active": true, "kinetic_energy": "N 96%", "motion": "stretches Ge–N"}, {"frequency_cm-1": 726, "symmetry": "B3g", "relative_intensity": null, "raman_active": true, "kinetic_energy": "N 84%, Ge 16%", "motion": "stretches Ge–N"}, {"frequency_cm-1": 744, "symmetry": "B2u (∥ b)", "relative_intensity": 12, "raman_active": false, "kinetic_energy": "N 96%", "motion": "stretches Ge–N"}]}}, "structure": {"cell": {"a": 3.611, "b": 12.745, "c": 12.383}, "sites": [["Ba", "4c", 0, 0.0901, 0.25], ["La", "8f", 0, 0.3695, 0.0412], ["Ge", "4c", 0, 0.8145, 0.25], ["N", "4a", 0, 0, 0], ["N", "4c", 0, 0.4022, 0.25], ["N", "8f", 0, 0.2623, 0.6254]], "relaxed_in": "r²SCAN", "starting_structure": "a calculated one from the Alexandria database"}, "ground_state": {"method": "r²SCAN", "program": "dft", "energy_above_hull_meV_per_atom": 51, "magnetic_order": "none"}, "notes_on_the_results": {"notes": ["The second strongest line, at 350 cm⁻¹, is 92% as strong as the strongest, so a small error could make them change places. No line or strength counts as a value, since the structure is unstable.", "The Born charges, as means over directions and each element's atoms, are 2.56 for Ba, 4.18 for La, 3.05 for Ge and −3.49 for N. A line's dipole needn't follow from the mean Born charges, since their principal values run from 2.19 to 3.15 for Ba, from 1.97 to 4.17 for Ge and from −4.87 to −2.31 for N.", "An imaginary frequency means that in r²SCAN the crystal would distort along that vibration. Moving the atoms along the vibration at 51i cm⁻¹ would lower the space group to Cmc2_1.", "The remaining notes are on the crystal's structure and ground state.", "At its size, the gap in r²SCAN is typically 20 to 40% too narrow, by our tests, and can be under half the real one."]}, "run_times": {"this_property": ["r²SCAN DFPT Γ-point phonons, permittivity and Born charges with their ground state (16 atoms, 80 k-points, further k-points of its own for the field's response): 2.0 min on 16 vCPUs (Intel Xeon)."]}}